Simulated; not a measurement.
{"formula": "CaSnVO5", "space_group": "C2/c", "property": "electronic permittivity and Born charges", "method": {"name": "HSE06 perturbation theory, with the ions held, on the structure from r²SCAN+U (U = 1 eV on V), in its magnetic order", "program": "dft", "known_error": "In our tests of HSE06 on 15 magnetic insulators, beside four in which it gave no value or didn't finish, the electronic permittivity was typically 6% from the measured one, and no crystal's mean error was much over 10%, except in two compounds of Eu, whose values were 20 and 51% too high."}, "notes": ["The indices and the reflectance, at normal incidence, hold well below the gap and above the vibrations, and the polarisability is by Clausius and Mossotti's relation. A single permittivity is a mean over directions, and the single index and the reflectance follow from the mean electronic permittivity. The principal indices are listed lowest first, and the birefringence is their spread.", "Tensors have x along a and y in the plane of a and b, and a Born tensor is that of the atom at its site's listed position, with a row for each direction of the field. An element's sites are numbered in the structure's order.", "The structure's stability wasn't tested in HSE06.", "The values leave out spin–orbit coupling.", "The remaining notes are on the crystal's structure and ground state.", "r²SCAN+U can choose the wrong magnetic order, or give one to a crystal that really has none.", "A U can give moments to a compound with one d electron that really has none, as it does the metal SrVO₃, and VO₂, whose ions really pair."], "caution": "Some of these results are doubtful; see the notes after them.", "values": {"electronic_permittivity": 3.81, "refractive_index": 1.95, "principal_refractive_indices": [1.893, 1.948, 2.011], "birefringence": 0.118, "reflectance_below_the_gap": 0.104, "electronic_polarisability_Å3_per_formula_unit": 12.1, "electronic_permittivity_tensor": [[3.69, 0, 0.1], [0, 4.04, 0], [0.1, 0, 3.69]], "born_charges_e": [{"site": "Ca", "mean": 2.54, "tensor": [[2.56, 0, 0.04], [0, 2.85, 0], [-0.11, 0, 2.21]]}, {"site": "Sn", "mean": 4.61, "tensor": [[4.47, 0.69, -0.23], [0.75, 4.73, -0.24], [0.85, -0.1, 4.64]]}, {"site": "V", "mean": 3.94, "tensor": [[3.88, 0, 0.59], [0, 4.39, 0], [-0.18, 0, 3.56]]}, {"site": "O1", "mean": -2.16, "tensor": [[-1.75, 0, 0.55], [0, -2.18, 0], [0.32, 0, -2.56]]}, {"site": "O2", "mean": -2.23, "tensor": [[-2.19, 0.77, 0.48], [0.76, -2.58, -0.88], [0.34, -0.77, -1.91]]}, {"site": "O3", "mean": -2.24, "tensor": [[-2.38, -0.92, -0.95], [-0.73, -2.32, -0.74], [-0.78, -0.71, -2.01]]}]}, "structure": {"cell": {"a": 6.693, "b": 9.251, "c": 7.298, "beta": 112.14}, "sites": [["Ca", "4e", 0, 0.3305, 0.25], ["Sn", "4a", 0, 0, 0], ["V", "4e", 0, 0.6768, 0.25], ["O", "4e", 0, 0.0856, 0.25], ["O", "8f", 0.111, 0.2045, 0.6177], ["O", "8f", 0.1743, 0.4462, 0.9252]], "relaxed_in": "r²SCAN+U (U = 1 eV on V)", "starting_structure": "a calculated one from the Alexandria database"}, "ground_state": {"method": "r²SCAN+U", "program": "dft", "energy_above_hull_meV_per_atom": 52, "magnetic_order": "antiferromagnetic"}, "notes_on_the_results": {"notes": ["Where the gap without exact exchange is narrow or closed, as it is here, HSE06's electronic permittivity can be far off."]}, "run_times": {"this_property": ["HSE06 single point (16 atoms, 45 k-points, spin-polarised): 9.8 min on 16 vCPUs (Intel Xeon).", "HSE06 DFPT permittivity and Born charges with their ground state (16 atoms, 45 k-points, further k-points of its own for the field's response, spin-polarised): 6.4 min on 32 vCPUs (Intel Xeon).", "Together these used 6.1 vCPU-hours."]}}